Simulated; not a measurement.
{"formula": "Y12Ni6Pt", "space_group": "Im-3", "property": "electric field gradients and quadrupole couplings", "method": {"name": "r²SCAN", "program": "our DFT code", "known_error": "In our tests on 74 crystals, none a known magnet or with a U, 83 quadrupole couplings lay typically 10% from the measured ones, but small ones can be far off, and in four salts with nearly degenerate d orbitals Fe's Mössbauer splittings were mostly 1.6 to 3 times too large."}, "notes": ["The gradients are for atoms at rest. Vzz is the tensor's principal value of largest size. A coupling is the size of eQVzz/h, for the isotope's tabulated quadrupole moment Q (Stone, IAEA, INDC(NDS)-0833, 2021).", "Spin–orbit coupling is left out, which can move the gradients at and beside Pt. In our tests it moved some heavy elements' by next to nothing, and Bi's in Bi₂Se₃ by over half.", "The gradient at Ni is less sure than the known error says. In our repeats of gradients over 0.3 × 10²¹ V/m² that passed our other checks, our DFT code's and VASP's sizes differed by over a quarter at 17 of 48 sites of Ni and 12 of 44 of Ir, against 4% of all others.", "The gradients are those of the magnetic state, whose order, uneven filling of the orbitals or slight distortion can give a site a gradient or an asymmetry that the structure's symmetry forbids. Where it makes a site's atoms differ, the largest is given. An NQR line leaves out the hyperfine field of that order, which would split it."], "caution": "Some of these results are doubtful; see the notes after them.", "values": {"sites": {"Y": {"Vzz_1e21_V_per_m2": -3.04, "asymmetry": 0.73}, "Ni": {"Vzz_1e21_V_per_m2": 5.58, "asymmetry": 0.99, "isotope": "61Ni", "quadrupole_coupling_size_MHz": 21.9, "highest_NQR_line_MHz": 12.6}, "Pt": {"Vzz_1e21_V_per_m2": 0.0}}}, "structure": {"cell": {"a": 9.597}, "sites": [["Y", "24g", 0, 0.1857, 0.2985], ["Ni", "12e", 0.1232, 0, 0.5], ["Pt", "2a", 0, 0, 0]], "relaxed_in": "r²SCAN", "starting_structure": "a calculated one from the Alexandria database"}, "ground_state": {"method": "r²SCAN", "program": "our DFT code", "energy_above_hull_meV_per_atom": 55, "magnetic_order": "ferromagnetic", "kind_of_order_is_decided_in_this_method": false}, "notes_on_the_results": {"notes": ["By Löwdin's projections, Ni's d orbitals hold 8.90 electrons, and dxy + dx²−y² − (dxz + dyz)/2 − dz² is −0.01, with z along the axis of Vzz. These counts move charge from anions to cations, so they compare only between sites with like neighbours, and to about 0.03 electron. A positive imbalance makes Vzz more positive, but uneven p orbitals, which aren't counted, often outweigh it.", "At Y, a coarser mesh of k-points may change the gradient by up to a quarter, or by 0.04 × 10²¹ V/m² where it is small.", "Where the asymmetry is near 1, Vzz's sign and axis say little.", "The remaining notes are on the crystal's structure and ground state.", "The magnetic order is undecided, since the lowest states are too close to rank with confidence. DFT often gives a metal weak moments that the real one lacks, so this one's may not be real."]}, "run_times": {"this_property": ["Our DFT code, r²SCAN single point with electric field gradients, 2 runs (19 atoms, spin-polarised): 40 s (6×6×6 k-mesh) and 2.4 min (8×8×8 k-mesh) on 16 vCPUs (Intel Xeon).", "Our DFT code, r²SCAN single point (19 atoms, 6×6×6 k-mesh, spin-polarised): 65 s on 16 vCPUs (Intel Xeon).", "Together these used 66 vCPU-minutes."]}}